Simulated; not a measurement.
{"formula": "CaScAuZn", "space_group": "P4mm", "property": "Mössbauer parameters", "of": {"nucleus": "197Au"}, "method": {"name": "r²SCAN", "program": "dft", "known_error": "Those of linear gold(I) were 11 to 38% too small, and those of square-planar gold(III) up to 1.9 mm/s off, most of all where the measured one is near zero."}, "notes": ["Spin–orbit coupling is left out, which can move the gradients at and beside Au. In our tests it moved some heavy elements' by next to nothing, and Bi's in Bi₂Se₃ by over half.", "The line was fitted to shifts from −1.47 to +2.45 mm/s, so one outside that range may be further off."], "values": {"sites": {"Au": {"isomer_shift_mm_per_s": null, "quadrupole_splitting_mm_per_s": -1.5, "Vzz_1e21_V_per_m2": -14.1, "asymmetry": 0, "Vzz_axis": "along c (towards a neighbouring Zn)"}}}, "structure": {"cell": {"a": 3.477, "c": 7.04}, "sites": [["Ca", "1a", 0, 0, 0], ["Sc", "1a", 0, 0, 0.5039], ["Au", "1b", 0.5, 0.5, 0.7095], ["Zn", "1b", 0.5, 0.5, 0.2903]], "relaxed_in": "r²SCAN", "starting_structure": "a calculated one from the Alexandria database"}, "ground_state": {"method": "r²SCAN", "program": "dft", "energy_above_hull_meV_per_atom": 46, "magnetic_order": "none"}, "notes_on_the_results": {"notes": ["The parameters are for atoms at rest. Velocities are for the γ ray of 77.3 keV. The splitting has the sign of eQVzz, for the ground level's tabulated quadrupole moment Q of +547 mb (Stone, IAEA, INDC(NDS)-0833, 2021).", "At Au the isomer shift comes out as +6.04 mm/s.", "By Löwdin's projections in the DFT code, Au's d orbitals hold 9.62 electrons, and dxy + dx²−y² − (dxz + dyz)/2 − dz² is 0.00, with z along the axis of Vzz. These counts move charge from anions to cations, so they compare only between sites with like neighbours, and to about 0.03 electron. A positive imbalance makes Vzz more positive, but uneven p orbitals, which aren't counted, often outweigh it.", "The isomer shift is against a source in Pt, from the density at the nucleus by a straight line that is fitted to the measured shifts of 12 sites. It misses those by nearly a fifth of their range, so the shift isn't given as a value."]}, "run_times": {"this_property": ["r²SCAN single point with electric field gradients (4 atoms, 11,264 k-points): 2.8 min on 4 vCPUs (Intel Xeon).", "r²SCAN single point with electric field gradients on a coarser k-mesh as a check (4 atoms, 4,624 k-points): 30 s on 4 vCPUs (Intel Xeon).", "r²SCAN single point (4 atoms, 2,400 k-points): 27 s on 4 vCPUs (AMD EPYC).", "Together these used 15 vCPU-minutes."]}}